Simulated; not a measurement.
{"formula": "Sr5Ge7", "space_group": "P-62m", "property": "Bader charges", "method": {"name": "r²SCAN, with Bader's analysis of the density", "program": "our DFT code", "known_error": "In our tests on over 100 crystals, our DFT code's and VASP's mean charges of an element differed by 0.01 e in the median, and by about 0.3 e at most, in perchlorates, where our DFT code's match a calculation with all the electrons."}, "notes": ["Sites are numbered by element in the order of the structure's list, and are given only where an element's atoms differ by 0.05 e or more.", "A Bader charge is not an oxidation state: in a salt it's usually smaller, and in an alloy it also counts how the atoms share the space.", "Our own script averages the atoms' charges, and gives any maximum of the density on a bond between two like atoms of a non-metal or metalloid to those atoms.", "Electrons between the atoms, as in an electride, count as an atom's unless the density has a maximum there."], "structure": {"cell": {"a": 9.447, "c": 4.257}, "sites": [["Sr", "2c", "1/3", "2/3", 0], ["Sr", "3g", 0.2496, 0, 0.5], ["Ge", "1a", 0, 0, 0], ["Ge", "3f", 0.7259, 0, 0], ["Ge", "3g", 0.5756, 0, 0.5]], "relaxed_in": "r²SCAN", "starting_structure": "a calculated one, made by putting other elements into a structure from the Materials Project or the Crystallography Open Database and relaxing it with the learned potential PET-OMat"}, "values": {"mean_charges_e": {"Sr": 1.34, "Ge": -0.95}, "charges_of_unlike_sites_e": {"Ge1": -0.83, "Ge2": -0.89, "Ge3": -1.07}, "mean_basin_volumes_Å3": {"Sr": 21.2, "Ge": 31.8}}, "ground_state": {"method": "r²SCAN", "program": "our DFT code", "energy_above_hull_meV_per_atom": 46, "magnetic_order": "none"}, "run_times": {"this_property": ["Our DFT code, r²SCAN single point with Bader charges (12 atoms, 324 k-points): 52 s on 4 vCPUs (AMD EPYC)."]}}